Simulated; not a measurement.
{"formula": "LaAuAsO", "space_group": "P4/nmm", "property": "Mössbauer parameters", "of": {"nucleus": "197Au"}, "method": {"name": "r²SCAN", "program": "dft", "known_error": "Those of linear gold(I) were 11 to 38% too small, and those of square-planar gold(III) up to 1.9 mm/s off, most of all where the measured one is near zero."}, "notes": ["Spin–orbit coupling is left out, which can move the gradients at and beside Au. In our tests it moved some heavy elements' by next to nothing, and Bi's in Bi₂Se₃ by over half."], "structure": {"origin_choice": 2, "cell": {"a": 4.212, "c": 8.802}, "sites": [["La", "2c", 0.25, 0.25, 0.3682], ["Au", "2a", 0.75, 0.25, 0], ["As", "2c", 0.25, 0.25, 0.8195], ["O", "2b", 0.75, 0.25, 0.5]], "relaxed_in": "r²SCAN", "starting_structure": "a calculated one from the Open Quantum Materials Database"}, "values": {"sites": {"Au": {"isomer_shift_mm_per_s": null, "quadrupole_splitting_mm_per_s": 0.24, "Vzz_1e21_V_per_m2": 2.25, "asymmetry": 0, "Vzz_axis": "along c"}}}, "ground_state": {"method": "r²SCAN", "program": "dft", "energy_above_hull_meV_per_atom": 89, "magnetic_order": "none"}, "notes_on_the_results": {"notes": ["The parameters are for atoms at rest. Velocities are for the γ ray of 77.3 keV. The splitting has the sign of eQVzz, for the ground level's tabulated quadrupole moment Q of +547 mb (Stone, IAEA, INDC(NDS)-0833, 2021).", "At Au the isomer shift comes out as +0.17 mm/s.", "By Löwdin's projections in the DFT code, Au's d orbitals hold 9.63 electrons, and dxy + dx²−y² − (dxz + dyz)/2 − dz² is +0.06, with z along the axis of Vzz. These counts move charge from anions to cations, so they compare only between sites with like neighbours, and to about 0.03 electron. A positive imbalance makes Vzz more positive, but uneven p orbitals, which aren't counted, often outweigh it.", "The isomer shift is against a source in Pt, from the density at the nucleus by a straight line that is fitted to the measured shifts of 12 sites. It misses those by nearly a fifth of their range, so the shift isn't given as a value."]}, "run_times": {"this_property": ["r²SCAN single point with electric field gradients (8 atoms, 2,560 k-points): 1.9 min on 4 vCPUs (Intel Xeon).", "r²SCAN single point with electric field gradients on a coarser k-mesh as a check (8 atoms, 1,210 k-points): 20 s on 4 vCPUs (Intel Xeon).", "r²SCAN single point (8 atoms, 576 k-points): 18 s on 4 vCPUs (AMD EPYC).", "Together these used 10 vCPU-minutes."]}}